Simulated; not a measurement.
{"formula": "HgPtO2", "space_group": "R-3m", "property": "electric field gradients and quadrupole couplings", "method": {"name": "r²SCAN", "program": "dft", "known_error": "These runs use's own PAW data, which differ from the ground state's."}, "notes": ["The gradients are for atoms at rest. Vzz is the tensor's principal value of largest size. A coupling is the size of eQVzz/h, for the isotope's tabulated quadrupole moment Q (Stone, IAEA, INDC(NDS)-0833, 2021).", "Spin–orbit coupling is left out, which can move the gradients at and beside Hg and Pt. In our tests it moved some heavy elements' by next to nothing, and Bi's in Bi₂Se₃ by over half.", "We haven't compared a gradient at Hg with measurement, so the known error doesn't cover it."], "caution": "Some of these results are doubtful; see the notes after them.", "values": {"sites": {"Hg": {"Vzz_1e21_V_per_m2": 15.8, "asymmetry": 0.0, "Vzz_axis": "along c (towards a neighbouring O)", "isotope": "201Hg", "quadrupole_coupling_size_MHz": 148, "highest_NQR_line_MHz": 74.0}, "Pt": {"Vzz_1e21_V_per_m2": null}, "O": {"Vzz_1e21_V_per_m2": -7.33, "asymmetry": 0.0, "isotope": "17O", "quadrupole_coupling_size_MHz": 4.54, "highest_NQR_line_MHz": 1.36}}}, "structure": {"cell": {"a": 3.148, "c": 22.946}, "sites": [["Hg", "3a", 0, 0, 0], ["Pt", "3b", 0, 0, 0.5], ["O", "6c", 0, 0, 0.1257]], "relaxed_in": "r²SCAN", "starting_structure": "a calculated one from the Materials Project"}, "ground_state": {"method": "r²SCAN", "program": "dft", "energy_above_hull_meV_per_atom": 124, "magnetic_order": "none"}, "notes_on_the_results": {"notes": ["In 10²¹ V/m², Vzz comes out as −0.47 (asymmetry 0.00) at Pt. That isn't given as a value, since it's what is left of large parts that cancel, on which our codes have disagreed.", "At O, a coarser mesh of k-points may change the gradient by up to a quarter, or by 0.04 × 10²¹ V/m² where it is small."]}, "run_times": {"this_property": ["r²SCAN single point with electric field gradients (4 atoms, 17,150 k-points): 2.6 min on 4 vCPUs (Intel Xeon).", "r²SCAN single point with electric field gradients on a coarser k-mesh as a check (4 atoms, 8,000 k-points): 59 s on 4 vCPUs (Intel Xeon).", "Together these used 14 vCPU-minutes."]}}